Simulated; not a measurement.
{"formula": "Y3GaN", "space_group": "Pm-3m", "property": "surface energy and work function", "of": {"face": "(1 1 0)", "termination": "half a plane of Y, with YGaN at 1.67 Å beneath it as cut"}, "method": {"name": "r²SCAN on a slab", "program": "dft", "known_error": "In our r²SCAN tests, work functions were 0.2 eV too low on average and up to 0.7 (37 faces of 16 crystals), and five elements' mean surface energies within 21% of measurement; compounds' are untested."}, "notes": ["The surface stress is rough: in our test on one face of a metal, it went from 0.8 to 1.9 N/m with the mesh and the thickness.", "The cut leaves half of one plane on each side, and a face that ends in a whole plane can have very different values.", "The cut breaks 25.2 Y–Y (3.35 Å), 18.9 Y–Ga (3.35 Å) and 6.3 Y–N (2.37 Å) bonds per nm², for the two new faces together.", "The slab is bare and stoichiometric. A learned potential (PET-OMat) chose its cut and starting positions, from which r²SCAN relaxed it. A reconstruction may have been missed, and no other thickness was tried."], "structure": {"cell": {"a": 4.737}, "sites": [["Y", "3c", 0, 0.5, 0.5], ["Ga", "1a", 0, 0, 0], ["N", "1b", 0.5, 0.5, 0.5]], "relaxed_in": "r²SCAN", "starting_structure": "a calculated one, made by putting other elements into a structure from the Materials Project or the Crystallography Open Database and relaxing it with the learned potential PET-OMat", "slab": {"atoms": 25, "thickness_A": 16.7, "surface_cell": {"a": 4.74, "b": 6.7, "gamma": 90.0}}}, "values": {"surface_energy_J_per_m2": 1.34, "work_function_eV": 2.69, "tensile_surface_stress_averaged_over_directions_N_per_m": 2.1, "outer_atoms_move_out_from_slab_middle_A": {"Y": -0.34}}, "ground_state": {"method": "r²SCAN", "program": "dft", "energy_above_hull_meV_per_atom": 0, "magnetic_order": "none"}, "run_times": {"this_property": ["The learned potential PET-OMat, first guess at the structure, which DFT may not use (5 atoms): 9 s on 4 vCPUs (Intel Xeon).", "The learned potential PET-OMat, screening and relaxations of candidate slabs, 3 runs (at most 112 atoms): from 57 s (1 face) to 2.7 min (7 faces) on 16 vCPUs (AMD EPYC), summing to 5.0 min.", "r²SCAN relaxation in a fixed cell (15 atoms, 64 k-points, cell with vacuum, 4 steps): 41 s on 4 vCPUs (Intel Xeon 6975P-C).", "r²SCAN relaxation in a fixed cell (25 atoms, 48 k-points, cell with vacuum, 5 steps): 5 s on one H100 GPU.", "r²SCAN relaxation in a fixed cell, 2 runs (cell with vacuum, 7 steps): 40 s (30 atoms, 36 k-points) and 1.9 min (60 atoms, 24 k-points) on 16 vCPUs (AMD EPYC).", "r²SCAN single point, 5 runs: from 12 s (5 atoms, 2,016 k-points) to 1.8 min (25 atoms, 108 k-points, cell with vacuum) on 4 vCPUs, summing to 3.6 min.", "r²SCAN single point, 3 runs: from 30 s (10 atoms, 1,080 k-points) to 68 s (60 atoms, 45 k-points, cell with vacuum) on 16 vCPUs (AMD EPYC), summing to 2.1 min.", "Together these used 2.9 vCPU-hours and 5 s of an H100.", "These runs were for 4 cuts of its faces together."]}}